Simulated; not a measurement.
{"formula": "SmOCl", "space_group": "P4/nmm", "property": "Seebeck coefficient against doping and temperature", "of": {"carriers": "electrons"}, "method": {"name": "Boltzmann equation at a constant relaxation time, on r²SCAN's bands with spin–orbit coupling", "program": "VASP 6.6.1 and BoltzTraP2 26.3.1", "known_error": "In our only tests with gaps over 1 eV in r²SCAN, on three oxides and TiCoSb, whose gaps reach 2.2 eV, it fell short of all 14 measured coefficients, typically by a third."}, "notes": ["The bands are VASP's, with its own PAW files, since our DFT code can't give spin–orbit coupling with the PAW files that we made to hold 4f in the core. So their gap without the coupling can differ from the ground state's.", "BoltzTraP2 interpolated the bands from 169 k-points that symmetry leaves distinct, and misses further points near the edges by about 1 meV.", "Each mass is that of one parabolic band with as many electrons and the same conductivity or Seebeck coefficient.", "The values without an axis are for grains of all orientations side by side.", "While one sign of carrier conducts, the coefficient depends on how the relaxation time changes with energy, and not on its length. The second set of values has scattering in proportion to the density of states, which in doped crystals missed measurements by more, nearly always falling short, and sometimes had the wrong sign.", "Doping only moves the Fermi level in the static crystal's bands, which is crude at 10²¹ per cm³. Phonon drag and polarons are left out, and whether the crystal can be so doped or so heated isn't calculated.", "The remaining notes are on the crystal's structure and ground state.", "Sm is calculated as trivalent, with its 4f electrons held in the core, so their moment and levels are left out. Its PAW file is pslibrary's, regenerated with an added f projector that was set by agreement with VASP.", "Sm's empty 4f level may really lie below the conduction band, and narrow the gap.", "The gap in r²SCAN is usually too narrow, unless a real 4f level lies inside it."], "caution": "The crystal's structure or ground state is in some doubt; see the notes after the results.", "values": {"net_doping_per_cm3": [1e+18, 1e+19, 1e+20, 1e+21], "seebeck_coefficient_microvolt_per_K": {"300 K": [-410, -219, -71, -57], "600 K": [-502, -306, -133, -96], "900 K": [-574, -377, -201, -135]}, "seebeck_coefficient_with_scattering_by_density_of_states_microvolt_per_K": {"300 K": [-362, -176, -47, 89], "600 K": [-453, -258, -92, 51], "900 K": [-508, -312, -130, 14]}, "seebeck_coefficient_by_axis_microvolt_per_K": {"a": {"300 K": [-411, -219, -71, -56], "600 K": [-502, -306, -132, -94], "900 K": [-573, -377, -200, -130]}, "c": {"300 K": [-410, -218, -72, -60], "600 K": [-501, -306, -133, -102], "900 K": [-575, -379, -204, -148]}}, "conductivity_over_relaxation_time_1e18_per_ohm_m_s": {"300 K": [0.054, 0.54, 5.3, 36], "600 K": [0.053, 0.53, 5.2, 33], "900 K": [0.049, 0.48, 4.6, 28]}, "conductivity_over_relaxation_time_by_axis_1e18_per_ohm_m_s": {"a": {"300 K": [0.061, 0.61, 6.0, 43], "600 K": [0.06, 0.6, 5.9, 37], "900 K": [0.055, 0.55, 5.2, 32]}, "c": {"300 K": [0.04, 0.4, 3.8, 24], "600 K": [0.039, 0.39, 3.8, 23], "900 K": [0.035, 0.35, 3.3, 21]}}, "fermi_level_above_the_conduction_band_bottom_eV": {"300 K": [-0.06, 0.01, 0.14, 0.48], "600 K": [-0.17, -0.05, 0.13, 0.43], "900 K": [-0.31, -0.13, 0.08, 0.37]}, "conductivity_mass_in_electron_masses": {"300 K": [0.52, 0.52, 0.54, 0.77], "600 K": [0.53, 0.53, 0.55, 0.86], "900 K": [0.58, 0.58, 0.62, 1.0]}, "seebeck_mass_in_electron_masses": {"300 K": [0.52, 0.52, 0.53, 1.9], "600 K": [0.53, 0.53, 0.55, 1.7], "900 K": [0.62, 0.63, 0.7, 1.7]}, "highest_power_factor_over_relaxation_time_1e10_W_per_m_K2_s": {"300 K": 12, "600 K": 30, "900 K": 51}, "doping_at_that_power_factor_per_cm3": {"300 K": 1e+21, "600 K": 1e+21, "900 K": 1e+21}, "seebeck_coefficient_at_that_power_factor_microvolt_per_K": {"300 K": -57, "600 K": -96, "900 K": -135}, "with_a_coefficient_of_at_least_100_microvolt_per_K": {"highest_power_factor_over_relaxation_time_1e10_W_per_m_K2_s": {"300 K": 3.1, "600 K": 9.4}, "doping_at_that_power_factor_per_cm3": {"300 K": 3e+19, "600 K": 2e+20}, "seebeck_coefficient_at_that_power_factor_microvolt_per_K": {"300 K": -130, "600 K": -100}}, "gap_of_these_bands_eV": 5.26}, "structure": {"origin_choice": 2, "cell": {"a": 3.985, "c": 6.743}, "sites": [["Sm", "2c", 0.25, 0.25, 0.1719], ["O", "2a", 0.75, 0.25, 0], ["Cl", "2c", 0.25, 0.25, 0.6285]], "relaxed_in": "r²SCAN", "starting_structure": "a measured one from the Crystallography Open Database"}, "ground_state": {"method": "r²SCAN", "program": "our DFT code", "energy_above_hull_meV_per_atom": 0, "magnetic_order_without_4f_moments": "none"}, "notes_on_the_results": {"notes": ["The bands have a gap of 5.26 eV, against a gap of 5.32 eV without spin–orbit coupling. The 4f electrons of Sm are held in the core. That leaves out their moments, which would scatter the carriers, and their levels, which may lie in the gap and trap them.", "Within 0.3 eV of their bottom, the conduction bands have minima at Γ (one valley).", "The highest power factor is sought among the dopings of 10¹⁷ to 10²¹ per cm³ that give the coefficient the carriers' own sign, and leave the Fermi level within 0.5 eV of the gap. At 300, 600 and 900 K it is still rising at one of those limits. At 300 and 600 K its coefficient is under 100 μV/K in size, so the carriers' own conduction of heat would leave a poor thermoelectric.", "The remaining notes are on the crystal's structure and ground state.", "Only estimates put some other structures of this formula higher, so one may still be lower. They rest partly on a stored DFT result in VASP's r²SCAN, shifted by a fit to the scale of our DFT code's r²SCAN, and partly on a structure that a learned potential relaxed, and DFT didn't."]}, "run_times": {"this_property": ["VASP, r²SCAN single point, 2 runs (6 atoms): 19 s (75 k-points, light settings) and 42 s (192 k-points) on 4 vCPUs.", "VASP, r²SCAN single point with band energies (6 atoms, 96 k-points, bands at 81 k-points): 89 s on 4 vCPUs (Intel Xeon).", "VASP, r²SCAN+SOC single point with band energies, 3 runs (6 atoms, 96 k-points): from 5.2 min (bands at 25 k-points) to 17 min (bands at 126 k-points) on 4 vCPUs, summing to 32 min.", "BoltzTraP2, band interpolation and Boltzmann transport (6 atoms, 10 bands, 169 irreducible k-points): 6 s on 4 vCPUs (AMD EPYC).", "BoltzTraP2, band interpolation and search for valleys (6 atoms, 10 bands, 169 irreducible k-points): 2 s on 4 vCPUs (Intel Xeon).", "Together these used 2.3 vCPU-hours."]}}